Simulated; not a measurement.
{"formula": "K2Tl3InBr6", "space_group": "C2/m", "property": "band gap", "method": {"name": "HSE06, without phonons or spin–orbit coupling, but for the values that name the coupling", "program": "dft", "known_error": "In our tests on 150 semiconductors to which it gave 1 to 4 eV, HSE06 missed the measured gap by 0.3 eV on average, and was up to about 1 eV too narrow in ionic ones."}, "notes": ["The change that spin–orbit coupling makes to the gap is from HSE06 made self-consistent with it.", "In our tests on five halides of Tl or Pb, HSE06's gap with the coupling was 0.4 to 1.0 eV narrower than the measured one.", "Coordinates of k are in the reciprocal axes of the conventional cell."], "structure": {"cell": {"a": 20.283, "b": 4.631, "c": 9.337, "beta": 103.44}, "sites": [["K", "4i", 0.3331, 0, 0.1658], ["Tl", "2a", 0, 0, 0], ["Tl", "4i", 0.3339, 0, 0.6663], ["In", "2c", 0, 0, 0.5], ["Br", "4i", 0.167, 0, 0.5897], ["Br", "4i", 0.1682, 0, 0.0806], ["Br", "4i", 0.4971, 0, 0.2504]], "relaxed_in": "r²SCAN+rVV10", "starting_structure": "a calculated one from the Alexandria database"}, "values": {"band_gap_eV": 2.8, "gap_type": "direct", "valence_top_at": "zone-boundary point k = (0.5, 0.5, 0)", "conduction_bottom_at": "zone-boundary point k = (0.5, 0.5, 0)", "least_direct_gap_eV": 2.8, "band_gap_with_spin_orbit_eV": 2.67, "least_direct_gap_with_spin_orbit_eV": 2.67}, "ground_state": {"method": "r²SCAN+rVV10", "program": "dft", "energy_above_hull_meV_per_atom": 31, "band_gap_eV": 2.37, "band_gap_with_spin_orbit_eV": 2.23, "magnetic_order": "none"}, "notes_on_the_results": {"notes": ["The valence bands are as high at a point near k = (0, 0.5, 0), to within 0.01 eV."]}, "run_times": {"this_property": ["HSE06 single point with band energies, 2 runs (12 atoms, bands at 2 k-points): 6 s (10 k-points) and 33 s (30 k-points) on 16 vCPUs.", "HSE06+SOC single point with band energies (12 atoms, 10 k-points, bands at 2 k-points): 1.7 min on 16 vCPUs (Intel Xeon).", "Together these used 37 vCPU-minutes."]}}